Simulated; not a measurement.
{"what": "Modifying a surface, as before an etch: added H, on bare NiSi(010), in the setting Pnma, whose b is the shortest axis", "coverage": "24 H atoms in the cell, which is 21.3 per nm², or 6 for each (1×1) cell of the unreconstructed face", "series": "The coverage changes, through 1, 4, 8, 12, 16, 24 and 32 in the cell.", "method": "Plane-wave PAW DFT in our DFT code, with a smooth cutoff centred on 570 eV, a shifted 3×3 mesh, a dipole correction, and Gaussian smearing of 0.2 eV, extrapolated to zero. Slabs and gases were relaxed in r²SCAN+rVV10. RPBE and rev-vdW-DF2 are single points on the r²SCAN+rVV10 structures and lattice, and of those only rev-vdW-DF2 has dispersion. The cell keeps the untreated lattice, so a modified layer can be strained. Energies have no zero-point, thermal or spin–orbit terms, and none is a barrier. Each slab's energy had a search for lower electronic states, spin-polarised ones included. Each gas is the lowest of a few shapes, in each functional's own lowest spin, which needn't be the measured ground state.", "starting_surface": "Ni₄₀Si₄₀, over 112.9 Å². The slab was cut from the bulk crystal, with 5 atomic layers. The lowest 2 are held at the bulk's places. This five-layer slab takes a (1×2) distortion of up to 0.5 Å, which is calculated and not a measured one, and an adsorbate can change it.", "search": "Basin hopping with short anneals, on the learned potentials PET-MAD-XS and PET-MAD-S (1.6), which have no spin, tried 16,413 structures, with the added atoms on the surface, in its bonds and beneath it. From the lowest, 200 more were tried on another learned potential. The lowest structures with other added elements were also tried here, first on a learned potential. The surface's own atoms could move, but none was added or lost. A structure didn't count if a molecule had come off (but for a hydride that hydrogen bonds hold), if two like added atoms had bonded, if one lay among the held atoms, or if it stood over 6 Å above the starting top. DFT calculated 19 of them and relaxed 11, with PET-MAD-S choosing the optimiser's steps. DFT ranked them without spin, apart from the few that had a search for lower states, and then tried 7 of the others again with spin. The lowest in this cell needn't be the real surface's form, nor one that it can reach.", "known_errors": "This surface's values haven't been checked against measurements. On elemental metals, r²SCAN+rVV10 overbound 14 measured adatoms by a mean 12% of their bonds (0.41 eV), and RPBE erred by 5%. Against nine measured enthalpies of reactions among main-group gases, the bare electronic energies were off by a mean 2% (0.16 eV) in r²SCAN+rVV10, 8% in RPBE, 5% in rev-vdW-DF2 and 2% in HSE06. Against four of tungsten's fluorides, which also lack spin–orbit coupling, r²SCAN+rVV10 overbound by a mean 7% (0.9 eV). Removal energies haven't been checked against measurements, and aren't etch rates. They can jump by several eV between coverages, with how well the hole heals. Of about 1,600 whose remaining atoms another calculation also reached, a fifth were over 10% lower with the rest in its lowest known form. RPBE's removal energies can be far below the others'. In one test each on Si, TiN and HfO₂, relaxing the slabs in RPBE at its own volume raised them by 1, 5 and 19% (up to 0.65 eV), which closed under a fifth of that difference. A second search, twice as hard and from another seed, ended over 0.05 eV a cell above or below the first in 3 of 78 plain overlayers, and in 33 of 76 rebuilt layers. Those 33 differed by a median 3% of the mean reaction energy (0.04 eV), and four by over 10%. On the same structures and one k-point, VASP differed from our DFT code by a mean 0.7% in both 173 reaction energies (0.01 eV) and 100 removal energies (0.03 eV). Lower structures can still have been missed. A rebuilt layer's shift of levels depends on the structure that its search ended in, which all the methods share. In 76 such layers a second search moved it by a mean 22% (0.24 eV) in r²SCAN+rVV10, and by up to 2 eV, with a change of sign. It moved 78 plain overlayers' shifts by a mean 4%, and seven of those by 0.05 to 0.5 eV.", "lowest_structure_in_r²SCAN+rVV10": "Back bonds broken in the cell: 8. Added atoms that lie beneath a neighbour: 0. Atoms other than H, N, O, S and halogens that lie over 1.2 Å from the starting places that they best match: 2 Si (up to 3.0 Å; 2 lifted by over 1.5 Å, and at most 2.0). These changes count from a shifted, turned or mirrored copy of the starting surface, which is nearer to this structure.", "reaction_energies_eV (negative is downhill)": [{"reaction": "1/2 H₂(g) → H(surface)", "mean_from_the_starting_surface": {"r²SCAN+rVV10": -0.24, "RPBE": -0.03, "rev-vdW-DF2": -0.16}, "methods_on_its_sign": "too near zero to tell", "mean_from_16_to_24_in_the_cell": {"r²SCAN+rVV10": 0.01, "RPBE": 0.15, "rev-vdW-DF2": 0.06}}, {"reaction": "H(g) → H(surface)", "mean_from_the_starting_surface": {"r²SCAN+rVV10": -2.58, "RPBE": -2.32, "rev-vdW-DF2": -2.59}, "methods_on_its_sign": "they agree"}], "taking_off_an_atom": {"about": "The energy to take one atom of the surface into the gas, alone or with ligands from within 5 Å. PET-MAD-S ranked up to 12 unlike atoms that have enough within that reach, mostly with only their own and the nearest others, and DFT relaxed what the easiest of those left behind. That had no further search, so each value is an upper bound on its reaction's energy in this cell. A lone atom was taken from a modified site. Bonds and moves are net changes, since a like atom can drop into the hole. Only these products were tried.", "from_this_surface": [{"leaves_as": "Ni(g)", "its_unpaired_electrons_in_r²SCAN+rVV10": 2, "energy_eV": {"r²SCAN+rVV10": 5.83, "RPBE": 5.08, "rev-vdW-DF2": 5.86}, "methods_on_the_sign": "they agree", "bonds_cut": {"Ni–Si": 4, "Ni–H": 3}, "net_bonds_gained_by_the_rest": {"Si–H": 1}, "atoms_tried": 3, "largest_move_of_the_rest_Å": 0.51}, {"leaves_as": "SiH₄(g)", "its_unpaired_electrons_in_r²SCAN+rVV10": 0, "energy_eV": {"r²SCAN+rVV10": 1.4, "RPBE": 0.4, "rev-vdW-DF2": 1.15}, "methods_on_the_sign": "they agree", "bonds_cut": {"Ni–Si": 2, "Ni–H": 2}, "its_ligands": "It had 4 of its 4 ligands already.", "atoms_tried": 4, "largest_move_of_the_rest_Å": 0.27}], "from_the_starting_surface": [{"leaves_as": "Ni(g)", "its_unpaired_electrons_in_r²SCAN+rVV10": 2, "energy_eV": {"r²SCAN+rVV10": 5.79, "RPBE": 5.2, "rev-vdW-DF2": 5.89}, "methods_on_the_sign": "they agree", "bonds_cut": {"Ni–Si": 4}, "atoms_tried": 3, "largest_move_of_the_rest_Å": 0.39, "with_the_rest_in_its_lowest_known_form": {"about": "Another calculation reached a lower structure of the remaining atoms, by taking NiO off the surface with added O (1 in the cell). Getting there from this one may take several hops, which weren't calculated.", "energy_eV": {"r²SCAN+rVV10": 5.63, "RPBE": 5.11, "rev-vdW-DF2": 5.75}}}]}, "the_modified_layer": {"about": "All in r²SCAN+rVV10, as means over each group. For the surface's own atoms, two numbers are the values before and after the modification. Bonds are judged by distance. A back bond joins two of the starting surface's atoms, other than H and terminal groups, and counts as broken once it's 25% longer or another atom has gone into it. ICOHP (more negative for a stronger covalent bond, and not a bond energy) and the bond order ICOBI come from our DFT code's own, still provisional projection, and compare only between bonds of the same elements. Bader's charges are left out where their basins are in doubt. Löwdin's depend on the projection, and show only trends.", "added_atoms": [{"atoms": "10 H, bonded to 1 Si", "height_over_those_Å": 1.16, "Bader_charge_e": -0.67, "Löwdin_charge_e": -0.07, "H–Si": {"length_Å": 1.485, "ICOHP_eV": -6.03, "ICOBI": 0.87}}, {"atoms": "10 H, bonded to 2 Ni", "height_over_those_Å": 0.77, "Bader_charge_e": -0.26, "Löwdin_charge_e": -0.18, "H–Ni": {"length_Å": 1.65, "range_Å": [1.57, 1.75], "ICOHP_eV": -1.56, "ICOBI": 0.2}}, {"atoms": "4 H, bonded to 1 Ni and 1 Si", "height_over_those_Å": 0.49, "Bader_charge_e": -0.53, "Löwdin_charge_e": -0.12, "H–Ni": {"length_Å": 1.581, "ICOHP_eV": -1.47, "ICOBI": 0.18}, "H–Si": {"length_Å": 1.653, "ICOHP_eV": -4.13, "ICOBI": 0.56}}], "lowest_and_highest_added_atom_over_the_starting_top_Å": [-0.37, 2.94], "mean_distance_to_the_nearest_like_added_atom_Å": {"H": 2.28}, "the_surface's_atoms": [{"atoms": "4 Ni, bonded to 1 H of the added atoms", "rise_Å": 0.36, "Bader_charge_e": [-0.67, -0.44], "change_of_Löwdin_charge_e": 0.03, "back_bonds_an_atom": {"before": 6.0, "kept": 5.0, "broken": 1.0}, "kept_back_bonds": {"to": "Si", "length_Å": [2.296, 2.306], "ICOHP_eV": [-2.02, -2.04], "ICOBI": [0.28, 0.294]}}, {"atoms": "4 Ni, bonded to 2 H of the added atoms", "rise_Å": -0.07, "Bader_charge_e": [-0.53, -0.33], "change_of_Löwdin_charge_e": 0.08, "back_bonds_an_atom": {"before": 4.0, "kept": 4.0}, "kept_back_bonds": {"to": "Si", "length_Å": [2.248, 2.274], "ICOHP_eV": [-2.33, -2.19], "ICOBI": [0.387, 0.328]}}, {"atoms": "4 Ni, bonded to 3 H of the added atoms", "rise_Å": 0.07, "Bader_charge_e": [-0.29, -0.16], "change_of_Löwdin_charge_e": 0.07, "back_bonds_an_atom": {"before": 5.0, "kept": 4.0, "broken": 1.0}, "kept_back_bonds": {"to": "Si", "length_Å": [2.322, 2.332], "ICOHP_eV": [-1.97, -1.88], "ICOBI": [0.32, 0.293]}}, {"atoms": "6 Si, bonded to 1 H of the added atoms", "rise_Å": 0.05, "Bader_charge_e": [0.28, 1.3], "change_of_Löwdin_charge_e": 0.27, "back_bonds_an_atom": {"before": 5.0, "kept": 4.7, "broken": 0.3}, "kept_back_bonds": {"to": "Ni, Si", "length_Å": [2.36, 2.353], "ICOHP_eV": [-2.33, -2.13], "ICOBI": [0.38, 0.326]}}, {"atoms": "2 lifted Si, bonded to 4 H of the added atoms", "rise_Å": 1.97, "Bader_charge_e": [0.3, 2.4], "change_of_Löwdin_charge_e": 0.6, "back_bonds_an_atom": {"before": 5.0, "kept": 2.0, "broken": 3.0}, "kept_back_bonds": {"to": "Ni", "length_Å": [2.332, 2.325], "ICOHP_eV": [-2.22, -1.77], "ICOBI": [0.356, 0.288]}}], "broken_back_bonds_in_the_cell": 8}, "levels_eV": {"work_function_before_and_after": {"r²SCAN+rVV10": [4.78, 4.66], "RPBE": [4.55, 4.5], "rev-vdW-DF2": [4.87, 4.76]}, "its_change": {"r²SCAN+rVV10": -0.12, "RPBE": -0.05, "rev-vdW-DF2": -0.11}}, "other_structures": {"others_that_r²SCAN+rVV10_relaxed_to_within_0.01_to_0.2_eV_a_cell": 3, "some_with_other_sites_or_bonds (which needn't be the next lowest)": [{"r²SCAN+rVV10_energy_above_this_one_eV_a_cell": 0.08, "added_atoms": "10 H bonded to 1 Si; 9 H bonded to 2 Ni; 4 H bonded to 1 Ni and 1 Si; 1 H bonded to 1 Ni. Broken bonds of the surface's own: 8."}]}, "structure": {"about": "Relaxed in r²SCAN+rVV10, in Cartesian Å, and without its 32 deepest atoms.", "cell": [[10.179, 0.0, 0.0], [0.0, 11.095, 0.0], [0.0, 0.0, 26.0]], "added": ["H 0.68 5.00 11.55", "H 5.77 5.00 11.55", "H 2.01 3.03 11.32", "H 7.10 3.03 11.32", "H 10.15 3.17 10.14", "H 5.06 3.17 10.14", "H 2.41 5.18 10.05", "H 7.50 5.18 10.05", "H 1.84 7.39 10.03", "H 6.93 7.39 10.03", "H 4.38 6.62 10.00", "H 9.47 6.62 10.00", "H 9.59 0.99 10.00", "H 4.50 0.99 10.00", "H 6.25 9.75 9.48", "H 1.16 9.75 9.48", "H 3.71 9.62 9.48", "H 8.80 9.62 9.48", "H 8.54 3.34 9.09", "H 3.45 3.34 9.09", "H 7.62 0.60 8.71", "H 2.53 0.60 8.71", "H 5.79 2.40 8.24", "H 0.70 2.40 8.24"], "others": ["Si 1.27 4.07 10.56", "Si 6.36 4.07 10.56", "Si 4.18 5.96 8.68", "Si 9.27 5.96 8.68", "Ni 5.03 3.78 8.68", "Ni 10.11 3.78 8.68", "Si 1.60 7.88 8.65", "Si 6.69 7.88 8.65", "Si 9.37 0.45 8.64", "Si 4.28 0.45 8.64", "Ni 2.50 4.50 8.63", "Ni 7.59 4.50 8.63", "Ni 2.48 10.05 8.50", "Ni 7.57 10.05 8.50", "Ni 10.12 9.42 8.44", "Ni 5.03 9.42 8.44", "Si 0.89 5.07 7.07", "Si 5.98 5.07 7.07", "Ni 2.61 6.57 7.04", "Ni 7.69 6.57 7.04", "Ni 0.07 7.25 7.04", "Ni 5.16 7.25 7.04", "Ni 2.62 1.06 7.02", "Ni 7.71 1.06 7.02", "Si 3.40 3.22 7.01", "Si 8.49 3.22 7.01", "Ni 0.02 1.76 6.97", "Ni 5.11 1.76 6.97", "Si 3.43 8.68 6.97", "Si 8.52 8.68 6.97", "Si 0.89 10.75 6.90", "Si 5.98 10.75 6.90", "Ni 5.04 9.36 5.37", "Ni 10.13 9.36 5.37", "Ni 2.50 10.03 5.36", "Ni 7.59 10.03 5.36", "Si 1.63 2.32 5.36", "Si 6.72 2.32 5.36", "Ni 5.03 3.83 5.35", "Ni 10.12 3.83 5.35", "Si 4.19 6.01 5.34", "Si 9.28 6.01 5.34", "Ni 2.49 4.51 5.34", "Ni 7.58 4.51 5.34", "Si 1.63 7.82 5.33", "Si 6.72 7.82 5.33", "Si 4.14 0.48 5.31", "Si 9.23 0.48 5.31"]}, "run_times": ["r²SCAN+rVV10 relaxation of the starting surface in our DFT code, with other functionals' single points (80 atoms): 3,146 s on 16 vCPUs (Intel Xeon).", "r²SCAN+rVV10 relaxations of a gas in our DFT code, with other functionals' single points, 4 runs (1 to 5 atoms): 29 to 468 s each on 8 vCPUs (AMD EPYC).", "relaxations with the treatment undone, on the learned potential PET-MAD-S (1.6): 19 s on 32 vCPUs (Intel Xeon).", "r²SCAN+rVV10 relaxations of the surfaces that products leave behind, in our DFT code, with other functionals' single points, 2 runs (79 to 103 atoms): 815 to 1,960 s each on 32 vCPUs (Intel Xeon).", "basin hopping on the learned potentials PET-MAD-XS and PET-MAD-S (1.6), 2 runs (104 atoms): 2,961 to 3,024 s each on 16 vCPUs (AMD EPYC).", "random changes to structures, with no calculation: 9 s on 4 vCPUs (AMD EPYC).", "relaxations with a learned potential, and not DFT, 2 runs (104 atoms): 2 to 32 s each on one shared H100.", "r²SCAN+rVV10 relaxations of a coverage's candidates in our DFT code, with other functionals' single points, 2 runs (104 atoms): 1,474 to 4,701 s each on 32 vCPUs (AMD EPYC 9755, Intel Xeon)."]}